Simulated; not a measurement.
{"formula": "BaSmCuS3", "space_group": "Cmcm", "property": "phonon spectrum", "method": {"name": "harmonic phonons by finite displacements in r²SCAN", "program": "Our DFT code for the forces and phonopy 4.13 for the interpolation, with our own scripts for the force constants and sums", "known_error": "In our tests of r²SCAN, 11 of 136 crystals with a measured structure had an imaginary mode, and in 7 crystals whose lowest mode was at 20i to 73i cm⁻¹, VASP's lay within 9 cm⁻¹ of it."}, "notes": ["The force constants are from frozen waves at 6 distinct wavevectors, on a superlattice that is at least 8 Å across.", "The LO–TO splitting is from Born charges and ε∞ found by perturbation theory in our DFT code with r²SCAN.", "The zone's boundary is listed only where a wave doubles the cell.", "The dispersion's lines are in the reciprocal axes of the conventional cell, and run from Γ up to the wave that doubles the primitive cell. A point with * is interpolated, which is least sure for the lowest branches, and can make a real mode imaginary. At ζ = 0 the longitudinal modes have their shift for that direction. On a superlattice under 10 Å across, a low mode with * can be off by half or more, as one was in our test of HfVGe.", "A negative frequency is an imaginary one.", "Wavevectors q are in the reciprocal axes of the conventional cell. After ≡ comes the shortest equivalent one.", "Our tests of these vibrations against measurement had no crystal with a partly filled 4f shell in the core.", "The remaining notes are on the crystal's structure and ground state.", "Sm is calculated as trivalent, with its 4f electrons held in the core, so their moment and levels are left out. Its PAW file is pslibrary's, regenerated with an added f projector that was set by agreement with VASP.", "Sm's empty 4f level may really lie below the conduction band, and narrow the gap.", "r²SCAN puts Cu's and Ag's filled d levels too high, so such a compound's gap is typically 0.6 to 1.1 eV too narrow, and can close."], "caution": "Some of these results are doubtful; see the notes after them.", "values": {"has_imaginary_modes": true, "most_imaginary_frequency_cm-1": -11, "most_imaginary_at": "q = (1, 0, 0) ≡ (0, 1, 0)", "highest_frequency_cm-1": 320, "optical_frequencies_at_gamma_cm-1": [55, 64, 66, 67, 70, 76, 81, 85, 96, 101, 109, 109, 113, 118, 137, 182, 188, 196, 198, 213, 215, 217, 223, 225, 227, 232, 255, 256, 260, 265, 279, 284, 320], "frequencies_at_zone_boundary_cm-1": {"q = (1, 0, 0) ≡ (0, 1, 0)": [-11, 46, 52, 58, 67, 70, 70, 71, 75, 79, 79, 86, 103, 104, 109, 109, 117, 152, 182, 191, 195, 198, 212, 214, 215, 222, 224, 224, 247, 249, 266, 270, 280, 283, 288, 319], "q = (0, 0, 1/2)": [26, 26, 39, 39, 62, 62, 75, 75, 83, 83, 91, 91, 102, 102, 113, 113, 126, 126, 183, 183, 204, 204, 215, 215, 222, 222, 237, 237, 240, 240, 262, 262, 276, 276, 320, 320], "q = (1, 0, 1/2) ≡ (0, 1, 1/2)": [39, 39, 59, 59, 71, 71, 71, 71, 77, 77, 88, 88, 90, 90, 106, 106, 137, 137, 185, 185, 204, 204, 214, 214, 218, 218, 221, 221, 250, 250, 270, 270, 273, 273, 313, 313], "q = (1/2, 1/2, 0)": [51, 53, 74, 76, 77, 78, 86, 90, 94, 97, 97, 99, 103, 103, 118, 130, 132, 148, 205, 205, 209, 216, 219, 223, 230, 230, 235, 243, 248, 248, 249, 263, 267, 269, 276, 314], "q = (1/2, 1/2, 1/2)": [52, 52, 75, 75, 81, 81, 89, 89, 97, 97, 101, 101, 102, 102, 121, 121, 139, 139, 206, 206, 209, 209, 224, 224, 232, 232, 236, 236, 247, 247, 256, 256, 266, 266, 301, 301]}, "dispersion_cm-1": {"(ζ, 0, 0)": {"ζ = 0": [0, 0, 0, 55, 64, 66, 67, 70, 76, 81, 85, 96, 101, 109, 109, 113, 118, 137, 188, 196, 198, 212, 215, 217, 223, 225, 227, 232, 255, 256, 260, 265, 276, 279, 284, 320], "ζ = 1/2*": [52, 53, 75, 76, 78, 78, 86, 90, 92, 97, 97, 99, 103, 108, 109, 130, 141, 142, 205, 206, 209, 217, 219, 222, 230, 230, 235, 243, 246, 247, 250, 263, 269, 270, 275, 314], "ζ = 1": [-11, 46, 52, 58, 67, 70, 70, 71, 75, 79, 79, 86, 103, 104, 109, 109, 117, 152, 182, 191, 195, 198, 212, 214, 215, 222, 224, 224, 247, 249, 266, 270, 280, 283, 288, 319]}, "(0, ζ, 0)": {"ζ = 0": [0, 0, 0, 55, 64, 66, 67, 70, 76, 81, 85, 96, 103, 109, 109, 113, 134, 138, 181, 188, 196, 198, 213, 215, 217, 225, 227, 232, 252, 256, 260, 264, 279, 284, 288, 320], "ζ = 1/2*": [12, 33, 47, 49, 61, 66, 66, 69, 75, 79, 81, 98, 102, 104, 108, 114, 125, 146, 182, 189, 195, 198, 213, 213, 216, 224, 224, 234, 238, 257, 264, 268, 281, 282, 287, 319], "ζ = 1": [-11, 46, 52, 58, 67, 70, 70, 71, 75, 79, 79, 86, 103, 104, 109, 109, 117, 152, 182, 191, 195, 198, 212, 214, 215, 222, 224, 224, 247, 249, 266, 270, 280, 283, 288, 319]}, "(0, 0, ζ)": {"ζ = 0": [0, 0, 0, 59, 64, 66, 67, 70, 76, 81, 85, 99, 101, 109, 109, 118, 121, 137, 181, 188, 196, 213, 215, 217, 223, 223, 225, 227, 250, 255, 256, 260, 265, 284, 317, 320], "ζ = 1/4*": [11, 20, 33, 51, 54, 67, 72, 76, 78, 82, 84, 101, 101, 105, 110, 116, 122, 133, 182, 186, 199, 210, 214, 219, 219, 224, 228, 232, 246, 248, 259, 264, 268, 282, 318, 320], "ζ = 1/2": [26, 26, 39, 39, 62, 62, 75, 75, 83, 83, 91, 91, 102, 102, 113, 113, 126, 126, 183, 183, 204, 204, 215, 215, 222, 222, 237, 237, 240, 240, 262, 262, 276, 276, 320, 320]}}, "density_of_states": {"bin_width_cm-1": 20, "percent_of_modes": [0, 1, 6, 10, 16, 11, 5, 1, 0, 2, 14, 11, 8, 9, 2, 3, 0], "percent_imaginary": "<0.1"}, "mean_frequency_cm-1": null, "zero_point_energy_meV_per_atom": null, "vibrational_entropy_J_per_K_mol_atoms": null, "isochoric_heat_capacity_J_per_K_mol_atoms": null}, "structure": {"cell": {"a": 4.057, "b": 13.561, "c": 10.436}, "sites": [["Ba", "4c", 0, 0.2557, 0.25], ["Sm", "4a", 0, 0, 0], ["Cu", "4c", 0, 0.5317, 0.25], ["S", "4c", 0, 0.9331, 0.25], ["S", "8f", 0, 0.367, 0.5693]], "relaxed_in": "r²SCAN", "starting_structure": "a calculated one from the Open Quantum Materials Database"}, "ground_state": {"method": "r²SCAN", "program": "our DFT code", "energy_above_hull_meV_per_atom": 0, "magnetic_order_without_4f_moments": "none"}, "notes_on_the_results": {"notes": ["There are imaginary modes at 1 of the 6 wavevectors that were calculated. The lowest calculated mode is 11i cm⁻¹ at the zone-boundary point q = (1, 0, 0) ≡ (0, 1, 0). It has 44% of its kinetic energy on Ba, 30% on Sm and 18% on S, and moves the atoms mostly along c. Ba moves furthest. So the crystal would probably distort at 0 K, unless zero-point motion prevents it. Heat can make such a structure stable, which harmonic phonons can't show.", "The optical frequencies at Γ are without the shift of the longitudinal modes, which takes none above the highest.", "The sums over the modes don't count as values, since they need every mode to be real. With every imaginary mode taken as a real one of the same size, the sums over the zone give a mean frequency of 165 cm⁻¹, a zero-point energy of 30.6 meV per atom, and at 298 K an entropy of 35.2 and a heat capacity of 23.4 J/(K·mol of atoms). The lowest gap in the spectrum runs from 152 to 181 cm⁻¹.", "The remaining notes are on the crystal's structure and ground state.", "Learned potentials relaxed some other structures of this formula and put them higher, and DFT didn't calculate them, so one may still be lower."]}, "run_times": {"this_property": ["Our DFT code, r²SCAN single point (12 atoms, 96 k-points): 16 s on 4 vCPUs (AMD EPYC).", "Our DFT code, r²SCAN single point, 55 runs: from 11 s (12 atoms, 96 k-points) to 45 s (24 atoms, 48 k-points) on 16 vCPUs (AMD EPYC), summing to 25 min.", "Our DFT code, r²SCAN DFPT permittivity and Born charges with their ground state (12 atoms, 81 k-points, 160-point k-mesh for the field's response in a reduced basis, 336-point k-mesh for the sum of the electric susceptibility): 3.2 min on 16 vCPUs (AMD EPYC).", "phonopy, phonon spectrum and thermal properties from given force constants (12 atoms): 4 s on 4 vCPUs (AMD EPYC).", "phonopy, phonon density of states from given force constants (12 atoms): 3 s on 4 vCPUs (AMD EPYC).", "phonopy, phonon dispersion from given force constants (12 atoms): 2 s on 4 vCPUs (AMD EPYC).", "Together these used 7.7 vCPU-hours."]}}